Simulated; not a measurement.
{"formula": "SrMnP", "space_group": "P4/nmm", "property": "relaxed structure and formation energy", "method": {"name": "r²SCAN+rVV10", "program": "dft", "known_error": "On layered crystals in our tests, it missed measured formation enthalpies by 0.08 eV per atom and volumes by 1.9% on average. Its competing phases and elements may have used any of our builds. Put on one zero, their energies agreed within 0.13 meV per atom in nine of ten, but about one magnetic run in fifty ended in another state."}, "notes": ["A learned potential took the relaxation's first steps, and DFT finished it. No distortion of lower symmetry was looked for, except any that an order of spins or orbitals brings, so the crystal may be unstable against one.", "The hull is built from a list of measured and predicted phases of these elements, in the same method. Most of those were relaxed by a learned potential and then loosely by DFT, which in a few left the potential's cell as it was.", "In our tests the cohesive energies of 22 transition metals missed by 0.4 eV per atom on average, and a compound carries its elements' errors in proportion.", "The states at the Fermi level are averaged over about 0.1 eV.", "Our list of phases has no other structure of this formula, so none was compared.", "r²SCAN+rVV10 can give a metal moments that are too large, or that the real one lacks, and can choose the wrong order.", "r²SCAN's large moments on Mn made several metals' volumes over 5% too large in our tests."], "caution": "Some of these results are doubtful; see the notes after them.", "structure": {"origin_choice": 2, "cell": {"a": 3.955, "c": 9.328}, "sites": [["Sr", "2c", 0.25, 0.25, 0.3102], ["Mn", "2a", 0.75, 0.25, 0], ["P", "2c", 0.25, 0.25, 0.849]], "relaxed_in": "r²SCAN+rVV10", "before_relaxation": {"source": "a calculated one from the Alexandria database", "space_group": "P4/nmm", "origin_choice": 2, "cell": {"a": 3.793, "c": 9.337}, "sites": [["Sr", "2c", 0.25, 0.25, 0.3024], ["Mn", "2a", 0.75, 0.25, 0], ["P", "2c", 0.25, 0.25, 0.8591]]}}, "values": {"formation_energy_eV_per_atom": -0.899, "energy_above_hull_meV_per_atom": 80, "cohesive_energy_eV_per_atom": 3.88, "band_gap_eV": 0.0, "states_at_fermi_level_per_eV_per_atom": 0.3, "unenhanced_sommerfeld_coefficient_mJ_per_K2_per_mol_of_atoms": 0.7, "density_g_per_cm3": 3.95, "volume_Å3_per_atom": 24.32, "magnetic_order": "antiferromagnetic", "kind_of_order_is_decided_in_this_method": true, "net_moment_μB_per_formula_unit": 0.0, "dimensions_of_bonding": 2, "is_polar": false, "nearest_neighbours_Å": {"Mn–P": 2.43, "Sr–P": 3.17}, "neighbours": {"Sr": "4 P at 3.17 Å [SrP₄, all to one side, with angles of 77 and 124°]", "Mn": "4 P at 2.43 Å and 4 Mn at 2.80 Å [MnP₄ tetrahedron]", "P": "4 Mn at 2.43 Å and 4 Sr at 3.17 Å [PMn₄Sr₄ square antiprism]"}, "shortest_distances_of_other_pairs_Å": {"Sr–Mn": 3.51, "Sr–Sr": 3.96}, "lowest_mixture_of_other_formulas": [{"formula": "Sr2MnP2", "space_group": "Ibam", "share_of_atoms": 0.833, "formation_energy_eV_per_atom": -1.175, "structure_is_from": "our own calculations"}, {"formula": "Mn", "share_of_atoms": 0.167}], "energy_above_that_mixture_meV_per_atom": 80}, "notes_on_the_results": {"notes": ["Through its 4 P, Sr shares edges with 4 Sr and 4 Mn, and corners with 4 Sr (Sr–P–Sr 124°) and 8 Mn. Through its 4 P, Mn shares edges with 4 Sr and 4 Mn, and corners with 8 Sr and 4 Mn (Mn–P–Mn 109°).", "The strongest bonds, judged by their lengths, form layers, and the shortest contact between those is Sr–Sr at 4.51 Å.", "The formation energy is relative to fcc Sr (ferromagnetic in r²SCAN+rVV10, unlike the real metal; the moments lower that metal by about 8 meV per Sr atom), antiferromagnetic δ-Mn (lower in r²SCAN+rVV10 than its usual form) and black P (measured enthalpies usually start from red P or else from white P, which lies higher).", "It has no gap, as the valence and conduction bands overlap, by at least 0.21 eV.", "The Sr–Sr contact of 4.51 Å isn't counted as a bond, but is at most 5% longer than the bonds in Sr metal, so the crystal's bonding may well be three-dimensional after all."]}, "run_times": {"relaxation_and_ground_state": ["The learned potential PET-OMat, first guess at the structure, which DFT may not use (6 atoms): 8 s on 4 vCPUs (Intel Xeon).", "r²SCAN+rVV10 single point, 16 runs: from 4 s (6 atoms, 256 k-points, light settings) to 25 s (6 atoms, 256 k-points, spin-polarised, light settings) on 4 vCPUs, summing to 2.7 min.", "r²SCAN+rVV10 single point, 12 runs (spin-polarised, light settings): from 5 s (12 atoms, 128 k-points) to 30 s (24 atoms, 64 k-points) on 16 vCPUs, summing to 3.0 min.", "r²SCAN+rVV10 relaxation, 8 runs (spin-polarised): from 12 s (6 atoms, 294 k-points, 6 steps) to 60 s (24 atoms, 72 k-points, 9 steps) on 16 vCPUs (Intel Xeon), summing to 3.1 min.", "r²SCAN+rVV10 single point with band energies, 2 runs (6 atoms, 588 k-points, spin-polarised): 18 s (bands at 160 k-points) and 25 s (bands at 456 k-points) on 16 vCPUs (Intel Xeon).", "r²SCAN+rVV10 single point with band energies, 2 runs (6 atoms, 588 k-points, spin-polarised): 19 s (bands at 10 k-points) and 20 s (bands at 7 k-points) on 4 vCPUs (AMD EPYC).", "Together these used 2.0 vCPU-hours."]}}